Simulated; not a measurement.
{"formula": "Cs2Pb2O3", "space_group": "I2_13", "property": "band gap", "method": {"name": "HSE06, without phonons or spin–orbit coupling, but for the values that name the coupling", "program": "dft", "known_error": "In our tests on 56 compounds of Tl, Pb or Bi, HSE06 without spin–orbit coupling missed the measured gap by 0.5 eV on average, and was usually too wide."}, "notes": ["The change that spin–orbit coupling makes to the gap is from HSE06 made self-consistent with it.", "In our tests on 16 gaps under 4 eV, HSE06 with the coupling was 0.2 eV narrower than measured on average, and it can be 1 eV narrower in an ionic crystal."], "values": {"band_gap_eV": 2.46, "gap_type": "direct", "valence_top_at": "H", "conduction_bottom_at": "H", "least_direct_gap_eV": 2.46, "band_gap_with_spin_orbit_eV": 1.83, "least_direct_gap_with_spin_orbit_eV": 1.83}, "structure": {"cell": {"a": 9.004}, "sites": [["Cs", "8a", 0.0064, 0.0064, 0.0064], ["Pb", "8a", 0.2405, 0.2405, 0.2405], ["O", "12b", 0.2588, 0, 0.25]], "relaxed_in": "r²SCAN+rVV10", "starting_structure": "a calculated one from the Materials Project"}, "ground_state": {"method": "r²SCAN+rVV10", "program": "dft", "energy_above_hull_meV_per_atom": 0, "band_gap_eV": 1.99, "band_gap_with_spin_orbit_eV": 1.38, "magnetic_order": "none"}, "run_times": {"this_property": ["HSE06 single point with band energies, 2 runs (14 atoms, 3×3×3 k-mesh): 21 s (bands at 3 k-points) and 26 s (bands at 1 k-point) on 16 vCPUs.", "HSE06+SOC single point with band energies (14 atoms, 3×3×3 k-mesh, bands at 1 k-point): 95 s on 32 vCPUs (Intel Xeon).", "Together these used 63 vCPU-minutes."]}}